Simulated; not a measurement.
{"formula": "Cu6AuSi", "space_group": "P-6m2", "property": "orbital make-up of the electronic states", "method": {"name": "r²SCAN, with Löwdin's projections of the states", "program": "our DFT code", "known_error": "In our tests on 61 crystals, our DFT code and VASP agreed within 0.05 eV on a centre and 1 point on a share nine times in ten, but another choice of orbitals often changes a share by 10 to 60% of itself, and typically moves a centre by 0.1 eV, or by 0.3 for an early metal's d and 0.7 for a metal's p."}, "notes": ["Our DFT code projects the states on free atoms' orbitals, made orthogonal by Löwdin's method, and our own script averages over energy, so counts and shares are approximate.", "A shell's centre is the mean energy of the middle 80% of its filled states, over all its element's atoms, and its marks are the means around their 10% and 90% points. Its count includes its share of the bonds, so a formally empty shell has one too.", "Energies are from the Fermi level, and states are counted down to −12 eV, or −17 for Si 3p. A shell may have gaps between its marks, so its centre is a mean and needn't be a level. Weight in a distant band can pull a mark far out, and the centre too.", "Densities of states are of both spins, and are converged to about 5%, except beside narrow peaks and in dips. Those at the Fermi level are averaged over about 0.1 eV, so beside a steep edge they take in its tail.", "These states are calculated without spin–orbit coupling, which would split Au 5d."], "caution": "Some of these results are doubtful; see the notes after them.", "structure": {"cell": {"a": 5.21, "c": 4.22}, "sites": [["Cu", "3j", 0.4977, 0.5023, 0], ["Cu", "3k", 0.827, 0.173, 0.5], ["Au", "1a", 0, 0, 0], ["Si", "1d", "1/3", "2/3", 0.5]], "relaxed_in": "r²SCAN", "starting_structure": "a calculated one from the Alexandria database"}, "values": {"filled_shells": {"Cu 3d": {"electrons_per_atom": 9.8, "centre_eV": -3.22, "lower_mark_eV": -4.9, "upper_mark_eV": -2.0}, "Au 5d": {"electrons_per_atom": 9.7, "centre_eV": -5.38, "lower_mark_eV": -6.7, "upper_mark_eV": -2.4}, "Si 3p": {"electrons_per_atom": 3.4, "centre_eV": -4.3, "lower_mark_eV": -7.5, "upper_mark_eV": -0.7}}, "states_at_the_fermi_level_per_eV_per_atom": 0.29, "mean_states_per_eV_per_atom_in_ranges_from_the_fermi_level": {"−1.5 to 0 eV": 0.34, "−0.3 to 0 eV": 0.26, "0 to 0.3 eV": 0.3, "0 to 1.5 eV": 0.26}, "shares_at_the_fermi_level_percent": {"Cu 3d": 26, "Si 3p": 20, "Au 5d": 3, "the rest": 51}, "states_at_the_fermi_level_per_eV_per_atom_of_its_element": {"Cu 3d": 0.1, "Au 5d": 0.075, "Si 3p": 0.46}}, "ground_state": {"method": "r²SCAN", "program": "our DFT code", "energy_above_hull_meV_per_atom": 40, "magnetic_order": "none"}, "notes_on_the_results": {"notes": ["Within 1.5 eV of the Fermi level the density of states, per eV and atom and averaged over about 0.1 eV, is highest (0.50) at the lower end of that range. Within 1.5 eV of the Fermi level it is lowest (0.23) at +1.45 eV.", "The rest of the states lies in shells that aren't named, such as most elements' outer s, or in no orbital, as between the atoms. At the Fermi level it is so large that the named shells are a poor description. Most metals' empty p shells aren't projected on, so their neighbours' counts and shares take in part of that weight."]}, "run_times": {"this_property": ["Our DFT code, r²SCAN single point with density of states (8 atoms, 576 k-points, 3,600-point k-mesh for the density of states): 56 s on 4 vCPUs (AMD EPYC)."]}}